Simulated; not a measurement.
{"formula": "HfZr5N5", "space_group": "C2/m", "property": "surface energy and work function", "of": {"face": "(2 0 -1)", "terminations": ["Zr3N2, with HfZr2N3 at 2.29 Å beneath it as cut", "HfZr2N3, with Zr3N2 at 2.29 Å beneath it as cut"]}, "method": {"name": "r²SCAN on a slab", "program": "dft", "known_error": "In our r²SCAN tests, work functions were 0.2 eV too low on average and up to 0.7 (37 faces of 16 crystals), and five elements' mean surface energies within 21% of measurement; compounds' are untested."}, "notes": ["The surface stress is rough: in our test on one face of a metal, it went from 0.8 to 1.9 N/m with the mesh and the thickness.", "The cut breaks 25.5 Zr–Zr (3.16 to 3.35 Å), 12.7 Hf–Zr (3.20 to 3.25 Å), 12.7 Zr–N (2.27 to 2.31 Å) and 3.2 Hf–N (2.24 Å) bonds per nm², for the two new faces together.", "The slab's two sides differ, so its energy and stress are their means, and any pair of numbers is in the order of the terminations.", "The slab is bare and stoichiometric. A learned potential (PET-OMat) chose its cut and starting positions, from which r²SCAN relaxed it, with its middle held. A reconstruction may have been missed, and no other thickness was tried.", "The values leave out spin–orbit coupling."], "values": {"mean_surface_energy_J_per_m2": 1.65, "work_function_eV": [2.84, 2.28], "mean_tensile_surface_stress_averaged_over_directions_N_per_m": 3.8, "outer_atoms_move_out_from_slab_middle_A": [{"N": 0.03, "Zr": -0.1}, {"Zr": -0.09, "N": 0.07, "Hf": -0.13}]}, "structure": {"cell": {"a": 10.254, "b": 4.591, "c": 6.453, "beta": 108.64}, "sites": [["Hf", "2a", 0, 0, 0], ["Zr", "2c", 0, 0, 0.5], ["Zr", "4i", 0.3255, 0, 0.6671], ["Zr", "4i", 0.3298, 0, 0.1626], ["N", "2b", 0, 0.5, 0], ["N", "4i", 0.1621, 0, 0.3258], ["N", "4i", 0.164, 0, 0.8383]], "relaxed_in": "r²SCAN", "starting_structure": "a calculated one from the Alexandria database", "slab": {"atoms": 33, "thickness_A": 13.8, "surface_cell": {"a": 4.59, "b": 7.21, "gamma": 71.4}}}, "ground_state": {"method": "r²SCAN", "program": "dft", "energy_above_hull_meV_per_atom": 15, "magnetic_order": "none"}, "run_times": {"this_property": ["The learned potential PET-OMat, first guess at the structure, which DFT may not use (11 atoms): 11 s on 4 vCPUs (AMD EPYC).", "The learned potential PET-OMat, screening and relaxations of candidate slabs, 3 runs (at most 112 atoms): from 34 s (1 face) to 3.8 min (15 faces) on 16 vCPUs (AMD EPYC), summing to 5.0 min.", "r²SCAN relaxation in a fixed cell, 4 runs (cell with vacuum): from 40 s (22 atoms, 64 k-points, 7 steps) to 95 s (44 atoms, 35 k-points, 6 steps) on 16 vCPUs (AMD EPYC), summing to 4.0 min.", "r²SCAN single point, 8 runs: from 19 s (11 atoms, 1,584 k-points) to 84 s (22 atoms, 770 k-points) on 16 vCPUs (AMD EPYC), summing to 7.4 min.", "Together these used 4.4 vCPU-hours.", "These runs were for 4 cuts of its faces together."]}}